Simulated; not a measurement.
{"formula": "CaMgF4", "space_group": "C2/c", "property": "electric field gradients and quadrupole couplings", "method": {"name": "r²SCAN", "program": "dft", "known_error": "In our tests on 74 crystals, 83 quadrupole couplings of various elements lay typically 10% from the measured ones, and within 25% four times in five, though small ones can be far off."}, "notes": ["The gradients are for atoms at rest. Vzz is the tensor's principal value of largest size. A coupling is the size of eQVzz/h, for the isotope's tabulated quadrupole moment Q (Stone, IAEA, INDC(NDS)-0833, 2021). A site's number counts its element's sites in the structure's order.", "The remaining notes are on the crystal's structure and ground state.", "The gap of a halide in r²SCAN is typically 25 to 35% too narrow, by our tests."], "caution": "The crystal's structure or ground state is in some doubt; see the notes after the results.", "values": {"sites": {"Ca": {"Vzz_1e21_V_per_m2": -1.64, "asymmetry": 0.47, "isotope": "43Ca", "quadrupole_coupling_size_MHz": 1.61, "highest_NQR_line_MHz": 0.338}, "Mg": {"Vzz_1e21_V_per_m2": -0.97, "asymmetry": 0.72, "Vzz_axis": "at 46° to its shortest bond (to F)", "isotope": "25Mg", "quadrupole_coupling_size_MHz": 4.68, "highest_NQR_line_MHz": 1.3}, "F1": {"Vzz_1e21_V_per_m2": 2.92, "asymmetry": 0.75}, "F2": {"Vzz_1e21_V_per_m2": -2.04, "asymmetry": 0.28}}}, "structure": {"cell": {"a": 6.907, "b": 10.84, "c": 5.081, "beta": 129.5}, "sites": [["Ca", "4e", 0, 0.1375, 0.25], ["Mg", "4e", 0, 0.5882, 0.25], ["F", "8f", 0.1494, 0.2907, 0.6493], ["F", "8f", 0.238, 0.4711, 0.2339]], "relaxed_in": "r²SCAN", "starting_structure": "a calculated one from the Alexandria database"}, "ground_state": {"method": "r²SCAN", "program": "dft", "energy_above_hull_meV_per_atom": 36, "magnetic_order": "none"}, "notes_on_the_results": {"notes": ["The remaining notes are on the crystal's structure and ground state.", "Learned potentials relaxed some other structures of this formula and put them higher, and DFT didn't calculate them, so one may still be lower."]}, "run_times": {"this_property": ["r²SCAN single point with electric field gradients (12 atoms, 288 k-points): 10 s on 4 vCPUs (AMD EPYC)."]}}